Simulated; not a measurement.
{"formula": "NiGeTeO6", "space_group": "P-31c", "property": "Bader charges", "method": {"name": "r²SCAN+U (U = 2.4 eV on Ni), with Bader's analysis of the density", "program": "our DFT code", "known_error": "In our tests on over 100 crystals, our DFT code's and VASP's mean charges of an element differed by 0.01 e in the median, and by about 0.3 e at most, in perchlorates, where our DFT code's match a calculation with all the electrons."}, "notes": ["A Bader charge is not an oxidation state: in a salt it's usually smaller, and in an alloy it also counts how the atoms share the space.", "Our own script averages the atoms' charges, and gives any maximum of the density on a bond between two like atoms of a non-metal or metalloid to those atoms.", "The values leave out spin–orbit coupling.", "The remaining notes are on the crystal's structure and ground state.", "In our tests on oxides of divalent Mn or Ni, the gap in r²SCAN with a U was mostly too narrow, by up to 1.8 eV.", "r²SCAN+U can choose the wrong magnetic order, or give one to a crystal that really has none."], "structure": {"cell": {"a": 4.97, "c": 8.908}, "sites": [["Ni", "2b", 0, 0, 0], ["Ge", "2c", "1/3", "2/3", 0.25], ["Te", "2d", "2/3", "1/3", 0.25], ["O", "12i", 0.005, 0.3579, 0.1335]], "relaxed_in": "r²SCAN+U (U = 2.4 eV on Ni)", "starting_structure": "a calculated one from the Alexandria database"}, "values": {"mean_charges_e": {"Ni": 1.45, "Ge": 2.54, "Te": 3.44, "O": -1.24}, "mean_basin_volumes_Å3": {"Ni": 9.4, "Ge": 6.0, "Te": 8.4, "O": 11.9}}, "ground_state": {"method": "r²SCAN+U", "program": "our DFT code", "energy_above_hull_meV_per_atom": 18, "magnetic_order": "antiferromagnetic"}, "run_times": {"this_property": ["Our DFT code, r²SCAN+U single point with Bader charges (18 atoms, 320 k-points, spin-polarised): 37 s on 16 vCPUs (AMD EPYC)."]}}